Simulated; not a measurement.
{"formula": "C10H4O4Pb", "space_group": "P-1", "property": "spin–orbit splittings at the band edges", "method": {"name": "r²SCAN with spin–orbit coupling", "program": "dft", "known_error": "In our tests on 11 semiconductors with no atom heavier than tellurium, r²SCAN's split-off energies were typically 5% under the measured ones (in Carrier and Wei, arXiv:cond-mat/0403409), while its gaps are usually too narrow, and its spin splittings have had only one test against measurement (Sakano et al., arXiv:1205.3005)."}, "notes": ["The bands, and so the gap, were made self-consistent with spin–orbit coupling, with no atom moved.", "The crystal has an inversion, which with time reversal keeps every level twofold, so no band's spins are split.", "Coordinates of k are in the reciprocal axes of the conventional cell.", "The remaining notes are on the crystal's structure and ground state.", "The gap in r²SCAN+rVV10 is typically 20 to 30% too narrow, by our tests."], "structure": {"cell": {"a": 9.403, "b": 9.969, "c": 10.1, "alpha": 101.47, "beta": 91.79, "gamma": 108.52}, "sites": [["Pb", "2i", 0.0615, 0.4695, 0.1804], ["Pb", "2i", 0.2797, 0.901, 0.0485], ["H", "2i", 0.0004, 0.0392, 0.8233], ["H", "2i", 0.1717, 0.54, 0.5367], ["H", "2i", 0.1947, 0.2649, 0.5186], ["H", "2i", 0.2563, 0.8594, 0.5399], ["H", "2i", 0.2542, 0.3668, 0.9755], ["H", "2i", 0.442, 0.794, 0.2611], ["H", "2i", 0.518, 0.1403, 0.2693], ["H", "2i", 0.492, 0.3869, 0.293], ["C", "2i", 0.0202, 0.2775, 0.7245], ["C", "2i", 0.0632, 0.0453, 0.7354], ["C", "2i", 0.0856, 0.1615, 0.6724], ["C", "2i", 0.0875, 0.8083, 0.7493], ["C", "2i", 0.1222, 0.9358, 0.6857], ["C", "2i", 0.1745, 0.1724, 0.565], ["C", "2i", 0.2099, 0.9448, 0.5773], ["C", "2i", 0.241, 0.0662, 0.5194], ["C", "2i", 0.2539, 0.5545, 0.4652], ["C", "2i", 0.2996, 0.6139, 0.8866], ["C", "2i", 0.3369, 0.3815, 0.903], ["C", "2i", 0.3424, 0.0861, 0.4182], ["C", "2i", 0.3485, 0.5724, 0.386], ["C", "2i", 0.3657, 0.1512, 0.9351], ["C", "2i", 0.3723, 0.5016, 0.8447], ["C", "2i", 0.4071, 0.2776, 0.8689], ["C", "2i", 0.4339, 0.1116, 0.3372], ["C", "2i", 0.4548, 0.5885, 0.2883], ["C", "2i", 0.4784, 0.5184, 0.7509], ["C", "2i", 0.491, 0.7094, 0.2285], ["O", "2i", 0.0457, 0.3845, 0.6677], ["O", "2i", 0.0555, 0.731, 0.1746], ["O", "2i", 0.0696, 0.8266, 0.8754], ["O", "2i", 0.0701, 0.6853, 0.6758], ["O", "2i", 0.1778, 0.579, 0.9441], ["O", "2i", 0.2745, 0.1454, 0.0231], ["O", "2i", 0.3624, 0.7396, 0.8695], ["O", "2i", 0.4232, 0.0509, 0.8979]], "relaxed_in": "r²SCAN+rVV10", "starting_structure": "a measured one from the Crystallography Open Database"}, "values": {"r²SCAN_gap_without_the_coupling_eV": 3.1, "r²SCAN_gap_with_the_coupling_eV": 3.06, "valence_top_at": "Γ", "conduction_bottom_at": "zone-boundary point k = (0.5, −0.5, 0.5)", "valence_spin_splitting_meV": 0, "valence_spin_splitting_coefficient_α_eV_Å": 0, "conduction_spin_splitting_meV": 0, "conduction_spin_splitting_coefficient_α_eV_Å": 0}, "ground_state": {"method": "r²SCAN+rVV10", "program": "dft", "energy_above_hull_meV_per_atom": 287, "magnetic_order": "none"}, "notes_on_the_results": {"notes": ["Without the coupling, neither edge is a threefold level that lies clear of the other bands, so no split-off energy is given."]}, "run_times": {"this_property": ["r²SCAN single point, 2 runs (76 atoms): 18 s (18 k-points) and 18 s (48 k-points) on 16 vCPUs.", "r²SCAN single point with band energies, 2 runs (76 atoms, 18 k-points): 14 s (bands at 14 k-points) and 29 s (bands at 37 k-points) on 16 vCPUs (AMD EPYC).", "r²SCAN+SOC single point with band energies (76 atoms, 18 k-points, with a search for the band edges over many further k-points): 39 s on 16 vCPUs (AMD EPYC).", "Together these used 31 vCPU-minutes."]}}